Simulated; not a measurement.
{"formula": "CuInHfS4", "space_group": "Imma", "property": "point defect", "of": {"defect": "Mg on Cu's site"}, "method": {"name": "HSE06 supercell at one k-point, with the atoms held where r²SCAN left them after a search in PBEsol, and corrected for its size", "program": "VASP 6.6.1, with our DFT code for the band gap and the permittivities, and pydefect 0.10.1 for the correction"}, "notes": ["Only the nearest neighbours are listed, so longer bonds may be left out.", "A shallow level's depth isn't the hybrid's own, since the model takes its mass and permittivity from the study in r²SCAN.", "The remaining notes are on the crystal's structure and ground state.", "r²SCAN puts Cu's and Ag's filled d levels too high, so such a compound's gap is typically 0.6 to 1.1 eV too narrow, and can close."], "caution": "Some of these results are doubtful; see the notes after them.", "structure": {"cell": {"a": 7.321, "b": 7.398, "c": 10.643}, "sites": [["Cu", "4e", 0, 0.25, 0.6203], ["In", "4a", 0, 0, 0], ["Hf", "4c", 0.25, 0.25, 0.25], ["S", "8h", 0, 0.0093, 0.2546], ["S", "8i", 0.2469, 0.25, 0.0085]], "relaxed_in": "r²SCAN", "starting_structure": "a calculated one from the Alexandria database"}, "values": {"host_band_gap_eV": 1.3, "stable_charges": [1, 0], "further_charges_may_be_stable": true, "transition_levels": [{"charges": "+1/0", "above_valence_band_eV": 1.29, "below_conduction_band_eV": 0.01, "kind": "shallow donor"}]}, "ground_state": {"method": "r²SCAN", "program": "our DFT code", "energy_above_hull_meV_per_atom": 26, "magnetic_order": "none"}, "notes_on_the_results": {"notes": ["Charges from +1 to −1 were calculated, in a supercell of 56 atoms whose images lie 10.4 Å apart. There, at one mean-value k-point, away from Γ, VASP relaxed ten defect structures with PBEsol, and then, with r²SCAN, the best at each charge that the defect held. A relaxation stops, often at its first step in the second functional, once it is predicted to gain under 4 meV more in the first or 8 meV in the second, and that gain is counted. One that runs out of steps may have up to 50 meV left. The size correction (after Kumagai and Oba) uses a static permittivity of 16 to 31 by axis, from our DFT code's perturbation theory with r²SCAN. That functional gives this crystal a direct gap of only 0.54 eV, so the permittivity is a rough one, from a coarse k-mesh that avoids the points of high symmetry.", "VASP then ran HSE06 on two of the defect's structures and on the perfect cell, with the atoms held. Those are the states that were stable in r²SCAN or might become so, and the hybrid hasn't tested any other charge. The valence-band top is the perfect cell's highest level, moved by r²SCAN's step from its k-point to the true top, and the gap of 1.3 eV is HSE06's by our DFT code. These values leave out spin–orbit coupling, which hardly changes the ground state's gap.", "As the Fermi level rises through the gap, the defect's charge goes from +1 to 0. (+1/0) is shallow: no deeper state of its electron was found, and a hydrogen-like model with a calculated band mass of 0.36 free-electron masses binds it by roughly 0.01 eV. No negative state was found to be stable in the gap.", "Counting from the valence-band top, the study from r²SCAN's energies, in the same gap, has (+1/0) shallow, about 0.01 eV from the conduction-band bottom by a hydrogen-like model.", "At a charge of +1, it has 4 S at 2.42 Å, where Cu had 4 S at 2.31 to 2.34 Å.", "In HSE06 some of the charge is in a band at a charge of 0, so that state is left out.", "At a charge of −1 the extra electrons spread widely from each of the search's usual starting structures that settled in PBEsol, whose conduction band lies too low. So four distorted starting structures were relaxed again at a k-point where that band lies 0.36 eV higher. None gave a settled structure with those electrons localised in the gap. A DX centre isn't ruled out.", "These further numbers aren't settled. A state at a charge of 0 isn't counted, since some of the charge is in a band. If it is counted, then by HSE06's own states, at +1 and 0, (+1/0) lies 0.24 eV inside the conduction band. The energy of so spread an electron depends on the cell. At its one k-point, the perfect crystal's lowest empty level lies 0.46 eV above the conduction-band bottom, and the electron gains up to 0.11 eV by exchange with itself."], "on_the_method": {"known_error": "Twenty donors' levels were 0.13 eV from measured ones on average, but the eight deeper than 0.1 eV were 0.3 off and the worst 1.2."}}, "run_times": {"this_property": ["Our DFT code, r²SCAN single point (14 atoms, 45 k-points): 16 s on 4 vCPUs (Intel Xeon).", "Our DFT code, HSE06 single point (14 atoms, 4×4×4 k-mesh): 1.7 min on 16 vCPUs (Intel Xeon).", "Our DFT code, r²SCAN single point with band energies (14 atoms, 4×4×4 k-mesh, bands at 4 k-points): 14 s on 4 vCPUs (Intel Xeon).", "Our DFT code, r²SCAN DFPT permittivity and Born charges with their ground state (14 atoms, 3×3×3 k-mesh): 4.8 min on 16 vCPUs (Intel Xeon).", "Our DFT code, r²SCAN DFPT Γ-point phonons with their ground state (14 atoms, 3×3×3 k-mesh): 13 min on 16 vCPUs (Intel Xeon).", "pydefect, finite-size charge corrections, 10 runs: 2 to 3 s each on 4 vCPUs, summing to 23 s.", "Its runs, timed or not, include those on the perfect crystal, and the semilocal search for the defect's structures."]}}